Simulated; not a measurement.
{"formula": "Au2O3", "space_group": "Fdd2", "property": "point defect", "of": {"defect": "Nd on Au's site"}, "method": {"name": "DD-RSH-CAM supercell at one k-point, with the atoms held where r²SCAN left them after a search in PBEsol, and corrected for its size, with the 4f electrons of Nd held in the core, as many as Nd³⁺ has", "program": "VASP 6.6.1, with our DFT code for the band gap and the permittivities, and pydefect 0.10.1 for the correction", "known_error": "This sort of defect wasn't checked systematically, but donors' levels deeper than 0.1 eV were 0.4 eV from measured ones on average, and anion vacancies' 0.2 eV; any level at which the 4f shell of Nd gains or loses an electron is missing, and so is any charge that needs one."}, "notes": ["Charges from +2 to −2 were calculated, in a supercell of 80 atoms whose images lie 10.5 Å apart. There, at one mean-value k-point, away from Γ, VASP relaxed 17 defect structures with PBEsol, and then, with r²SCAN, the best at each charge that the defect held. A relaxation stops, often at its first step in the second functional, once it is predicted to gain under 4 meV more in the first or 8 meV in the second, and that gain is counted. One that runs out of steps may have up to 50 meV left. The size correction (after Kumagai and Oba) uses a static permittivity of 6.1 to 11.2 by axis.", "The 4f electrons of Nd are held in the core, so any band edge, level or trapping that they would bring is left out.", "An electron that might trap itself beside it wasn't sought. Only the nearest neighbours are listed, so longer bonds may be left out.", "The remaining notes are on the crystal's structure and ground state.", "In our tests on compounds of Rh, Ir, Pd, Pt or Au with oxygen or a halogen, the gap in r²SCAN was typically 30 to 50% narrower than HSE06's, which may itself be too wide."], "caution": "Some of these results are doubtful; see the notes after them.", "structure": {"cell": {"a": 10.539, "b": 12.871, "c": 3.907}, "sites": [["Au", "16b", 0.1168, 0.2045, 0], ["O", "8a", 0, 0, 0.0648], ["O", "16b", 0.0188, 0.3321, 0.1348]], "relaxed_in": "r²SCAN", "starting_structure": "a measured one from the Crystallography Open Database"}, "values": {"host_band_gap_eV": 3.08, "stable_charges": [1, 0], "transition_levels": [{"charges": "+1/0", "above_valence_band_eV": 1.27, "below_conduction_band_eV": 1.82}]}, "ground_state": {"method": "r²SCAN", "program": "our DFT code", "energy_above_hull_meV_per_atom": 0, "magnetic_order": "none"}, "notes_on_the_results": {"notes": ["VASP then ran DD-RSH-CAM on four of the defect's structures and on the perfect cell, with the atoms held. Those are the states that were stable in r²SCAN or might become so, and the hybrid hasn't tested any other charge. The valence-band top is the perfect cell's highest level, moved by r²SCAN's step from its k-point to the true top, and the gap of 3.1 eV is DD-RSH-CAM's by our DFT code. These values leave out spin–orbit coupling, which narrows the ground state's gap by 0.02 eV. DD-RSH-CAM's share of exact exchange falls from 100% at short range to 13% at long range, which is the inverse of the crystal's electronic permittivity, and is half way between at 0.3 Å. Where a band edge is made of d levels whose shell isn't full, DD-RSH-CAM's gap can be far too wide: by 1 to 3 eV in the monoxides from MnO to NiO (Liu et al., 2020, J. Phys.: Condens. Matter 32, 015502). In our tests it is 0.7 eV too wide in TiO₂, whose shell is empty, and in LiCoO₂, whose cobalt has no moment, it is 6.5 eV where HSE06 gives 4.2.", "As the Fermi level rises through the gap, the defect's charge goes from +1 to 0. (+1/0) lies 1.27 eV above the valence-band top and 1.82 eV below the conduction-band bottom. No negative state was found to be stable in the gap.", "Counting from the valence-band top, the study from r²SCAN's energies, in HSE06's gap of 2.5 eV, has (+1/0) at 0.27 eV. That puts (+1/0) 2.24 eV below HSE06's conduction-band bottom. That study's energy at a charge of +1 isn't plain r²SCAN's, whose self-interaction tends to spread a carrier. The trapped hole's energy is taken from its orbital, as calculated in the same structure without that carrier.", "At a charge of 0, it has 6 O at 2.24 to 2.45 Å, where Au had 4 O at 1.96 to 2.07 Å, and lies 0.5 Å off the site. At a charge of +1, with one unpaired electron and 83% of the atoms' spin on one O, it has 6 O at 2.29 to 2.46 Å, where Au had 4 O at 1.96 to 2.07 Å, and lies 0.5 Å off the site.", "At a charge of +1, DD-RSH-CAM leaves a force of 1.3 eV/Å, net of any in the perfect cell, on an atom, so that state might gain up to some tenths of an eV by relaxing."]}, "run_times": {"this_property": ["Our DFT code, r²SCAN DFPT permittivity and Born charges with their ground state (10 atoms, 160 k-points, further k-points of its own for the field's response): 16 s on 16 vCPUs (AMD EPYC).", "Our DFT code, RPA@r²SCAN dielectric matrix at one q-point with its ground state (10 atoms, 3 k-points, 1,189 empty bands, 150 eV screening cutoff): 13 s on 16 vCPUs (Intel Xeon).", "Our DFT code, DD-RSH-CAM single point (10 atoms, 162 k-points): 59 s on 16 vCPUs (Intel Xeon).", "Our DFT code, DD-RSH-CAM's screened stand-in single point with band energies (10 atoms, 162 k-points, bands at 3 k-points): 99 s on 16 vCPUs (AMD EPYC).", "Our DFT code, r²SCAN single point (10 atoms, 81 k-points): 7 s on 4 vCPUs (AMD EPYC).", "Our DFT code, HSE06 single point with band energies (10 atoms, 162 k-points, bands at 3 k-points): 98 s on 16 vCPUs (AMD EPYC).", "Our DFT code, r²SCAN single point with band energies (10 atoms, 192 k-points, bands at 4 k-points): 13 s on 4 vCPUs (AMD EPYC).", "Our DFT code, r²SCAN DFPT Γ-point phonons, permittivity and Born charges with their ground state (10 atoms, 160 k-points, further k-points of its own for the field's response): 37 s on 16 vCPUs (AMD EPYC).", "pydefect, finite-size charge corrections, 23 runs: 2 to 5 s each on 4 vCPUs (AMD EPYC), summing to 60 s.", "Its runs, timed or not, include those on the perfect crystal, and the semilocal search for the defect's structures."]}}